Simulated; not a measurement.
{"formula": "Be3Mn4Si3O12Te", "space_group": "P-43n", "property": "relaxed structure and formation energy", "method": {"name": "r²SCAN+U (U = 1.7 eV on Mn)", "program": "dft", "known_error": "On oxides and halides with a U in our tests, it missed measured formation enthalpies by 0.03 eV per atom and volumes by 1% on average. Its competing phases and elements may have used any of our builds. Put on one zero, their energies agreed within 0.13 meV per atom in nine of ten, but about one magnetic run in fifty ended in another state."}, "notes": ["A learned potential took the relaxation's first steps, and DFT finished it. No distortion of lower symmetry was looked for, except any that an order of spins or orbitals brings, so the crystal may be unstable against one.", "The values with spin–orbit coupling rest on a further run, with no atom moved and the spins started along c. All the others leave it out.", "The hull is built from a list of measured and predicted phases of these elements, in the same method. Most of those were relaxed by a learned potential and then loosely by DFT, which in a few left the potential's cell as it was.", "The energies of the metals with a U, and of O₂, F₂ and Cl₂, each have a shift that is fitted to measured formation enthalpies.", "Our list of phases has no other structure of this formula, so none was compared.", "In our tests on oxides, the gap in r²SCAN with a U missed measured ones by 0.5 eV on average, and was about as often too wide as too narrow.", "With spin–orbit coupling a gap in r²SCAN+U is usually too narrow, so it needn't be nearer the real one than the gap without.", "r²SCAN+U can choose the wrong magnetic order, or give one to a crystal that really has none."], "caution": "Some of these results are doubtful; see the notes after them.", "values": {"formation_energy_eV_per_atom": -2.652, "energy_above_hull_meV_per_atom": 0, "band_gap_eV": 3.73, "gap_is_direct": false, "least_direct_gap_eV": 3.74, "density_g_per_cm3": 3.6, "volume_Å3_per_atom": 13.04, "magnetic_order": "antiferromagnetic", "kind_of_order_is_decided_in_this_method": true, "net_moment_μB_per_formula_unit": 0.0, "formation_energy_with_spin_orbit_eV_per_atom": -2.651, "band_gap_with_spin_orbit_eV": 3.62, "dimensions_of_bonding": 3, "is_polar": false, "nearest_neighbours_Å": {"Be–O": 1.63, "Si–O": 1.63, "Mn–O": 2.08, "Mn–Te": 2.75}, "neighbours": {"Be": "4 O at 1.63 Å [BeO₄ tetrahedron, angles 107 to 114°]", "Mn": "3 O at 2.08 Å and 1 Te at 2.75 Å [MnO₃Te tetrahedron]", "Si": "4 O at 1.63 Å [SiO₄ tetrahedron, angles 107 to 114°]", "O": "1 Si at 1.63 Å, 1 Be at 1.63 Å and 1 Mn at 2.08 Å", "Te": "4 Mn at 2.75 Å"}, "shortest_distances_of_other_pairs_Å": {"Be–Si": 2.98, "Be–Mn": 3.12, "Mn–Si": 3.12}, "lowest_mixture_of_other_formulas": [{"formula": "Be2SiO4", "space_group": "R-3", "share_of_atoms": 0.457, "formation_energy_eV_per_atom": -3.096, "structure_is_from": "the Materials Project"}, {"formula": "Mn2SiO4", "space_group": "Pnma", "share_of_atoms": 0.457, "formation_energy_eV_per_atom": -2.529, "structure_is_from": "the Materials Project"}, {"formula": "MnTe", "space_group": "P6_3mc", "share_of_atoms": 0.087, "formation_energy_eV_per_atom": -0.603}], "energy_above_that_mixture_meV_per_atom": -31}, "structure": {"cell": {"a": 8.435}, "sites": [["Be", "6c", 0.25, 0.5, 0], ["Mn", "8e", 0.188, 0.188, 0.188], ["Si", "6d", 0.25, 0, 0.5], ["O", "24i", 0.0737, 0.356, 0.6443], ["Te", "2a", 0, 0, 0]], "relaxed_in": "r²SCAN+U (U = 1.7 eV on Mn)", "before_relaxation": {"source": "a calculated one from the Materials Project", "space_group": "P-43n", "cell": {"a": 8.526}, "sites": [["Be", "6c", 0.25, 0.5, 0], ["Mn", "8e", 0.188, 0.188, 0.188], ["Si", "6d", 0.25, 0, 0.5], ["O", "24i", 0.0727, 0.3554, 0.6446], ["Te", "2a", 0, 0, 0]]}}, "notes_on_the_results": {"notes": ["Through its 4 O, Be shares corners with 4 Mn and 4 Si. Through its 3 O and 1 Te, Mn shares corners with 3 Be, 3 Mn (Mn–Te–Mn 109°) and 3 Si. Through its 4 O, Si shares corners with 4 Be and 4 Mn.", "The formation energy is relative to hcp Be, Mn's fitted energy, diamond Si, O₂'s fitted energy and trigonal Te.", "The MnTe in the mixture lies 46 meV per atom below its usual form, which is in space group P6_3/mmc (COD 1537607).", "The relaxed crystal is itself among the listed phases, one from the Materials Project, and the Materials Project or the COD lists a sample in its space group.", "Occupations of the d shells' natural orbitals, out of 1 for each spin, with U = 1.7 eV on Mn: Mn, majority 1.00 × 2, 0.99 × 3 and minority 0.07 × 2, 0.06, 0.03 × 2.", "The band gap is indirect, from a point near k = (0.5, 0.5, 0.43) to Γ. The least direct gap lies at Γ. Here k is in the reciprocal axes of the conventional cell.", "Its band edges weren't searched for again with spin–orbit coupling, so its gap with that may be too wide."]}, "run_times": {"relaxation_and_ground_state": ["The learned potential PET-OMat, first guess at the structure, which DFT may not use (46 atoms): 9 s on 4 vCPUs (AMD EPYC).", "r²SCAN+U single point, 26 runs (spin-polarised): from 11 s (46 atoms, 3×3×3 k-mesh, light settings) to 1.9 min (46 atoms, 5×5×5 k-mesh) on 16 vCPUs (AMD EPYC), summing to 10 min.", "r²SCAN+U single point (46 atoms, 16 k-points, spin-polarised, light settings): 21 s on 4 vCPUs (AMD EPYC).", "r²SCAN+U relaxation (46 atoms, 3×3×3 k-mesh, spin-polarised, 5 steps): 28 s on 16 vCPUs (AMD EPYC).", "r²SCAN+U single point with band energies, 4 runs (46 atoms, spin-polarised): from 32 s (3×3×3 k-mesh, bands at 14 k-points) to 2.0 min (5×5×5 k-mesh, bands at 71 k-points) on 16 vCPUs (AMD EPYC), summing to 5.2 min.", "r²SCAN+U+SOC single point with band energies (46 atoms, 3×3×3 k-mesh, bands at 14 k-points): 58 s on 16 vCPUs (AMD EPYC).", "Together these used 4.6 vCPU-hours."]}}